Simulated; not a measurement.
{"formula": "MoCrB2", "space_group": "I-4m2", "property": "electric field gradients and quadrupole couplings", "method": {"name": "r²SCAN", "program": "dft", "known_error": "In our tests on 74 crystals, none a known magnet or with a U, 83 quadrupole couplings lay typically 10% from the measured ones, but small ones can be far off, and in four salts with nearly degenerate d orbitals Fe's Mössbauer splittings were mostly 1.6 to 3 times too large."}, "notes": ["The gradients are for atoms at rest. Vzz is the tensor's principal value of largest size. A coupling is the size of eQVzz/h, for the isotope's tabulated quadrupole moment Q (Stone, IAEA, INDC(NDS)-0833, 2021). A site's number counts its element's sites in the structure's order.", "The gradients are those of the magnetic state, whose order, uneven filling of the orbitals or slight distortion can give a site a gradient or an asymmetry that the structure's symmetry forbids. Where it makes a site's atoms differ, the largest is given. An NQR line leaves out the hyperfine field of that order, which would split it.", "The remaining notes are on the crystal's structure and ground state.", "r²SCAN puts the magnetic metals Cr, Fe and Co too low in energy beside many of their compounds, so one that has been made can seem unstable, most of all where that element is among its competing phases.", "r²SCAN can give a metal moments that are too large, or that the real one lacks, and can choose the wrong order."], "caution": "Some of these results are doubtful; see the notes after them.", "values": {"sites": {"Mo": {"Vzz_1e21_V_per_m2": 1.69, "asymmetry": 0.95, "isotope": "95Mo", "quadrupole_coupling_size_MHz": 0.9, "highest_NQR_line_MHz": 0.24}, "Cr": {"Vzz_1e21_V_per_m2": -2.65, "asymmetry": 0.5, "isotope": "53Cr", "quadrupole_coupling_size_MHz": 9.62, "highest_NQR_line_MHz": 5.0}, "B1": {"Vzz_1e21_V_per_m2": -0.31, "asymmetry": 0.01, "Vzz_axis": "at right angles to c", "isotope": "11B", "quadrupole_coupling_size_MHz": 0.305, "highest_NQR_line_MHz": 0.152}, "B2": {"Vzz_1e21_V_per_m2": 0.12, "asymmetry": 0.58, "Vzz_axis": "at right angles to c", "isotope": "11B", "quadrupole_coupling_size_MHz": 0.117, "highest_NQR_line_MHz": 0.062}}}, "structure": {"cell": {"a": 3.046, "c": 16.294}, "sites": [["Mo", "4e", 0, 0, 0.1955], ["Cr", "4f", 0, 0.5, 0.0516], ["B", "4e", 0, 0, 0.3515], ["B", "4f", 0, 0.5, 0.5861]], "relaxed_in": "r²SCAN", "starting_structure": "a calculated one from the Open Quantum Materials Database"}, "ground_state": {"method": "r²SCAN", "program": "dft", "energy_above_hull_meV_per_atom": 16, "magnetic_order": "antiferromagnetic"}, "notes_on_the_results": {"notes": ["By Löwdin's projections, B1's p orbital along the axis of Vzz holds 0.92 electrons, and the two across it 0.86 each on average; B2's p orbital along the axis of Vzz holds 0.83 electrons, and the two across it 0.90 each on average. These counts move charge from anions to cations, so they compare only between sites with like neighbours, and to about 0.03 electron. In our tests an imbalance of under 0.2 electron followed the gradient poorly.", "At Mo and Cr, a coarser mesh of k-points may change the gradient by up to a quarter, or by 0.04 × 10²¹ V/m² where it is small.", "Where the asymmetry is near 1, Vzz's sign and axis say little."]}, "run_times": {"this_property": ["r²SCAN single point with electric field gradients, 2 runs (16 atoms, spin-polarised): 28 s (540 k-points) and 53 s (1,200 k-points) on 16 vCPUs (AMD EPYC).", "r²SCAN single point (16 atoms, 540 k-points, spin-polarised): 36 s on 16 vCPUs (AMD EPYC).", "Together these used 31 vCPU-minutes."]}}